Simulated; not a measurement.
{"formula": "Sc4C3", "space_group": "I-43d", "property": "point defect", "of": {"defect": "B on C's site"}, "method": {"name": "HSE06 supercell at one k-point, with the atoms held where r²SCAN left them after a search in PBEsol, and corrected for its size", "program": "VASP 6.6.1, with our DFT code for the band gap and the permittivities, and pydefect 0.10.1 for the correction", "known_error": "Only two deep acceptors' levels were checked, which were 0.06 and 0.13 eV deeper than measured."}, "notes": ["Charges from +1 to −1 were calculated, in a supercell of 56 atoms whose images lie 10.2 Å apart. There, at one mean-value k-point, away from Γ, VASP relaxed six defect structures with PBEsol, and then, with r²SCAN, the best at each charge that the defect held. A relaxation stops, often at its first step in the second functional, once it is predicted to gain under 4 meV more in the first or 8 meV in the second, and that gain is counted. One that runs out of steps may have up to 50 meV left. The size correction (after Kumagai and Oba) uses a static permittivity of 52.", "Only the nearest neighbours are listed, so longer bonds may be left out.", "A shallow level's depth isn't the hybrid's own, since the model takes its mass and permittivity from the study in r²SCAN.", "The remaining notes are on the crystal's structure and ground state.", "In an intermetallic compound, boride, carbide or silicide of a transition metal, the gap in r²SCAN can be too wide as well as too narrow."], "structure": {"cell": {"a": 7.203}, "sites": [["Sc", "16c", 0.0491, 0.0491, 0.0491], ["C", "12a", 0.375, 0, 0.25]], "relaxed_in": "r²SCAN", "starting_structure": "a calculated one from the Materials Project"}, "values": {"host_band_gap_eV": 1.01, "stable_charges": [0, -1], "transition_levels": [{"charges": "0/-1", "above_valence_band_eV": 0.0, "below_conduction_band_eV": 1.01, "kind": "shallow acceptor"}]}, "ground_state": {"method": "r²SCAN", "program": "our DFT code", "energy_above_hull_meV_per_atom": 0, "magnetic_order": "none"}, "notes_on_the_results": {"notes": ["VASP then ran HSE06 on two of the defect's structures and on the perfect cell, with the atoms held. Those are the states that were stable in r²SCAN or might become so, and the hybrid hasn't tested any other charge. The valence-band top is the perfect cell's highest level, moved by r²SCAN's step from its k-point to the true top, and the gap of 1.0 eV is HSE06's by our DFT code.", "As the Fermi level rises through the gap, the defect's charge goes from 0 to −1. (0/−1) is shallow: no deeper state of its hole was found, and a hydrogen-like model with a calculated band mass of 0.27 free-electron masses binds it by under 0.01 eV. No positive state was found to be stable in the gap.", "Counting from the valence-band top, the study from r²SCAN's energies, in the same gap, has (0/−1) shallow, under 0.01 eV from the valence-band top by a hydrogen-like model.", "At a charge of −1, it has 8 Sc at 2.32 to 2.78 Å, where C had 8 Sc at 2.25 to 2.78 Å."]}, "run_times": {"this_property": ["Our DFT code, r²SCAN single point (14 atoms, 4×4×4 k-mesh): 8 s on 4 vCPUs (AMD EPYC).", "Our DFT code, HSE06 single point with band energies (14 atoms, 5×5×5 k-mesh, bands at 2 k-points): 63 s on 16 vCPUs (AMD EPYC).", "Our DFT code, r²SCAN single point with band energies (14 atoms, 5×5×5 k-mesh, bands at 4 k-points): 8 s on 4 vCPUs (AMD EPYC).", "Our DFT code, r²SCAN DFPT Γ-point phonons, permittivity and Born charges with their ground state (14 atoms, 6×6×6 k-mesh, 10×10×10 k-mesh for the density and further k-points of its own for the field's response): 57 s on 16 vCPUs (AMD EPYC).", "pydefect, finite-size charge corrections, 6 runs: 2 s each on 4 vCPUs, summing to 12 s.", "Its runs, timed or not, include those on the perfect crystal, and the semilocal search for the defect's structures."]}}